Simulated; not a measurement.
{"formula": "Ba2RhPtBi4", "space_group": "Amm2", "property": "Bader charges", "method": {"name": "r²SCAN+rVV10, with Bader's analysis of the density", "program": "our DFT code", "known_error": "In our tests on over 100 crystals, our DFT code's and VASP's mean charges of an element differed by 0.01 e in the median, and by about 0.3 e at most, in perchlorates, where our DFT code's match a calculation with all the electrons."}, "notes": ["Sites are numbered by element in the order of the structure's list, and are given only where an element's atoms differ by 0.05 e or more.", "A Bader charge is not an oxidation state: in a salt it's usually smaller, and in an alloy it also counts how the atoms share the space.", "Our own script averages the atoms' charges, and gives any maximum of the density on a bond between two like atoms of a non-metal or metalloid to those atoms.", "Electrons between the atoms, as in an electride, count as an atom's unless the density has a maximum there.", "The values leave out spin–orbit coupling."], "values": {"mean_charges_e": {"Ba": 1.28, "Rh": -0.74, "Pt": -1.03, "Bi": -0.2}, "charges_of_unlike_sites_e": {"Bi1": 0.15, "Bi2": -0.54, "Bi3": -0.53, "Bi4": 0.13}, "mean_basin_volumes_Å3": {"Ba": 28.7, "Rh": 23.4, "Pt": 27.1, "Bi": 33.0}}, "structure": {"cell": {"a": 5.061, "b": 4.946, "c": 19.171}, "sites": [["Ba", "2a", 0, 0, 0], ["Ba", "2b", 0.5, 0, 0.2157], ["Rh", "2a", 0, 0, 0.7978], ["Pt", "2b", 0.5, 0, 0.4234], ["Bi", "2a", 0, 0, 0.3588], ["Bi", "2a", 0, 0, 0.6591], ["Bi", "2b", 0.5, 0, 0.5647], ["Bi", "2b", 0.5, 0, 0.8557]], "relaxed_in": "r²SCAN+rVV10", "starting_structure": "a calculated one from the Open Quantum Materials Database"}, "ground_state": {"method": "r²SCAN+rVV10", "program": "our DFT code", "energy_above_hull_meV_per_atom": 0, "magnetic_order": "none"}, "run_times": {"this_property": ["Our DFT code, r²SCAN+rVV10 single point with Bader charges (8 atoms, 384 k-points): 22 s on 16 vCPUs (AMD EPYC)."]}}